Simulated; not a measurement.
{"subject": "A step of wet etching: the Si–N bond of Si(NH₂)₃–NHSi(NH₂)₃, attacked in water by H₃PO₄, with 3 further water molecules", "context": "The cluster is a free molecule that stands for one site of silicon nitride, with no lattice to hold it. The etchant is met in hot phosphoric acid. Clusters and etchants are crossed systematically, so this needn't be a workable etch, and one step's rate isn't a film's etch rate.", "cluster_smiles": "N[Si](N)(N)[NH:2][Si:1](N)(N)N", "etchant_smiles": "[OH:3]P(O)(O)=O", "numbered_atoms": "1 is the centre, 2 leaves it, and 3 or an atom like it attacks. Protons on N, O, S and halogens are free to move, so the names are of the starting forms.", "total_charge": 0, "method": {"search": "A learned potential (OrbMol-v2), with a correction for the solvent that we fitted to DFT, searched at random for the complexes, intermediates and saddles, with protons passing directly or by way of the other molecules. It kept only paths on which the named etchant breaks the named bond, though a water may bind the centre too, and which leave the cluster's other bonds whole. So an attack by another of the molecules, on another bond or on a capping group may be faster. Most of that search ran on a quicker network that we taught to copy the potential, which then refined the lowest. All structures are closed shells, so no path by way of radicals, or of the solid's own electrons and holes, was searched.", "structures_and_vibrations": "B3LYP-D4 in PySCF, in a C-PCM continuum of water with SMD's radii (but at least 2 Å for metals), then converged the lowest candidates, followed each saddle downhill to both its ends by relaxations in short steps, and gave the vibrations, by differences of its forces. Its basis is def2-SVP on H to F, and def2-TZVP on heavier atoms without the main groups' f functions, with diffuse functions on N, chalcogens and halogens. Every structure, vibration and energy here is from DFT or beyond. ", "energies": "Final energies are single points by PySCF, in the def2-TZVPD basis with density fitting, in SMD's continuum of water at 25 °C, with SMD18's radii for Br and I and at least 2 Å for each metal. Elements past Kr have def2's scalar-relativistic core potentials, and there is no other relativity, no spin–orbit coupling and no counterpoise correction. The second continuum is C-PCM, with 1.2 times the van der Waals radii (1.32 Å for H, and at least 2.4 Å for metals) and no surface tensions. The values in a vacuum are on the same structures. There most ions with two or more negative charges don't bind their last electrons, which only the basis holds in. CCSD(T) is a composite estimate of its basis limit in a vacuum, with ωB97M-V's solvation energy added: Hartree–Fock in quadruple zeta, MP2's correlation extrapolated from triple and quadruple zeta (both by PySCF), and Psi4's DLPNO-CCSD(T) less its local MP2 in triple zeta, with its normal cut-offs, but for a tight one on pairs and looser ones on triples. The bases are jun-cc-pV(n+d)Z for H, B to F and Al to Cl, cc-pwCVnZ for the d block, and aug-cc-pwCVnZ less its highest diffuse shell for the heavier p block, with core potentials from Cu on. The d block's outer cores and the heavier p block's d shells are correlated, and other cores are frozen. On 14 small reactions of ours, the local approximation was 0.014 eV (0.6% of their mean size) from canonical CCSD(T) on average, and at most 0.04 eV (3%), and bound every complex a little too weakly.", "charges_and_bond_orders": "Charges, Wiberg's bond orders (both in intrinsic atomic orbitals) and frontier levels are ωB97M-V's in SMD. Atoms are numbered by their lines in that point's own structure, and angles are in degrees.", "free_energies": "A free energy adds to each method's energy the zero-point and thermal terms of a rigid rotor and harmonic oscillator, with Grimme's free-rotor entropy for soft modes, at 1 mol/L. Each state is the lowest arrangement that was found for it, with no symmetry number or entropy of conformers, so values are for one bond. Changes of conformer and of hydrogen bonds, the moves of protons away from an intermediate's centre or within the reactants' and products' complexes, and a metal's uptake of water are all taken to be fast.", "barriers_and_rates": "The barrier is the largest rise in free energy along the path, from the separate reactants, their complex, or any intermediate that is reached before that rise's top. B3LYP-D4, with estimated thermal terms, judges which minima off the path are so reached. But where such a minimum seemed deep enough to raise the barrier, and its way in lay within about 30 kJ/mol of that top, ωB97M-V at 25 °C settles it for all methods. Every method's barrier is along the path that is lowest by ωB97M-V, which needn't be its own lowest. Rates are Eyring's, with no tunnelling or recrossing. The continuum is that of pure water at 25 °C at every temperature, which is a rough stand-in for a hot or concentrated bath, and its own entropy is counted in the energy. Bringing molecules together costs a gas's entropy here, so a barrier from the separate reactants probably grows too fast with temperature, by roughly 15 kJ/mol in 100 K, and these rates give no reliable activation energy."}, "known_errors": "These calculations missed their check against measurements, in every method. On 31 measured rates of molecules in water, ωB97M-V's barriers are 13 kJ/mol (17%) off on average, which is over a hundredfold in rate. It orders 49 of 53 clearly different pairs of molecules' rates rightly, but its differences are about as far off as the measured ones are large. Against 19 etch rates of Si, Ge and their compounds, each taken as one site's barrier, it's 27 kJ/mol (30%) off, and orders only 16 of 21 clear pairs rightly, so it doesn't predict selectivities. Its 22 activation energies are 30 kJ/mol (51%) too low on average. No molecule tested an oxidation, fluoride's attack on Si, or any bond of Si or Ge but Si–O, and nothing tested HfO₂, ZrO₂, a low-k film or any III–V compound but AlN. For Si–N bonds, ωB97M-V's barriers are 38 kJ/mol (40%) too low on average against six etch rates of silicon nitride, and they wrongly make it faster than silica in dilute HF. In our own tests, three new searches in place of the one, with an earlier and less thorough way of following them up, moved 102 barriers by 4 kJ/mol (6%) on average, 13 of them by over 10, and by at most 26. Converging and vibrating the structures again in a triple-zeta basis on every atom moved 21 smaller cases' barriers by 1.2 kJ/mol (1.4%) on average, and by at most 4. The forces leave out the grid's response. Adding it, on a finer grid, moved 34 structures' free energies by 0.3 kJ/mol on average (0.4% of a typical barrier), and by at most 3.", "separate_reactants": {"about": "The zero of every level is the cluster alone at 1 mol/L, and the etchant together with its waters at 1 mol/L, each in the continuum.", "cluster": {"centre": "Si6", "centre's_charge": 1.73, "centre's_neighbours": [{"atoms": "Si6–N5", "group": "NH(Si), which leaves", "length_ang": 1.728, "bond_order": 0.76, "charge": -1.21, "hydrogen_bonds_accepted": 0}, {"atoms": "Si6–N7", "group": "NH₂", "length_ang": 1.723, "bond_order": 0.8, "charge": -1.06, "hydrogen_bonds_accepted": 0, "angle_from_the_leaving_atom": 121}, {"atoms": "Si6–N8", "group": "NH₂", "length_ang": 1.724, "bond_order": 0.79, "charge": -1.06, "hydrogen_bonds_accepted": 0, "angle_from_the_leaving_atom": 105}, {"atoms": "Si6–N9", "group": "NH₂", "length_ang": 1.728, "bond_order": 0.8, "charge": -1.06, "hydrogen_bonds_accepted": 0, "angle_from_the_leaving_atom": 104}], "highest_filled_eV": -8.994, "lowest_empty_eV": 0.73}, "etchant_with_its_waters": {"molecules": "H₃PO₄ + 3 H₂O", "highest_filled_eV": -11.023, "imaginary_modes_counted_as_real_per_cm": ["14i"]}}, "mechanism": "associative: the centre takes a new group, and the bond breaks afterwards", "lowest_path_found": [{"point": "the reactants' complex", "molecules": "Si₂H₁₅N₇²⁺ + HPO₄²⁻ + 3 H₂O", "free_energy_at_25_C_kJ_per_mol": {"ωB97M-V": -21.0, "PBE0-D3(BJ)": -38.9, "r²SCAN-D4": -36.5, "LC-ωPBE-D3(BJ)": -33.3, "ωB97M-V in C-PCM": -3.4}, "energy_without_thermal_terms_by_ωB97M-V_kJ_per_mol": -104.1, "centre": "Si6", "centre's_charge": 1.78, "centre's_neighbours": [{"atoms": "Si6–N5", "group": "NH(Si), which leaves", "length_ang": 1.717, "bond_order": 0.78, "charge": -1.19, "hydrogen_bonds_accepted": 0}, {"atoms": "Si6–N7", "group": "NH₂", "length_ang": 1.693, "bond_order": 0.89, "charge": -1.04, "hydrogen_bonds_accepted": 0, "angle_from_the_leaving_atom": 110}, {"atoms": "Si6–N8", "group": "NH₂", "length_ang": 1.694, "bond_order": 0.85, "charge": -1.06, "hydrogen_bonds_accepted": 0, "angle_from_the_leaving_atom": 112}, {"atoms": "Si6–N9", "group": "NH₃", "length_ang": 1.832, "bond_order": 0.55, "charge": -0.82, "hydrogen_bonds_accepted": 0, "angle_from_the_leaving_atom": 106}]}, {"point": "saddle 1", "what": "Between the two ends of its descents, Si6–O10 forms.", "unstable_mode_per_cm": "35i", "that_mode_mostly_changes": ["Si6–O10"], "free_energy_at_25_C_kJ_per_mol": {"ωB97M-V": -2.0, "PBE0-D3(BJ)": -12.5, "r²SCAN-D4": -12.5, "LC-ωPBE-D3(BJ)": -11.9, "ωB97M-V in C-PCM": 14.7}, "energy_without_thermal_terms_by_ωB97M-V_kJ_per_mol": -90.6, "centre": "Si6", "centre's_charge": 1.76, "centre's_neighbours": [{"atoms": "Si6–N5", "group": "NH(Si), which leaves", "length_ang": 1.713, "bond_order": 0.79, "charge": -1.18, "hydrogen_bonds_accepted": 0}, {"atoms": "Si6–N7", "group": "NH₂", "length_ang": 1.717, "bond_order": 0.81, "charge": -1.0, "hydrogen_bonds_accepted": 1, "angle_from_the_leaving_atom": 118}, {"atoms": "Si6–N8", "group": "NH₂", "length_ang": 1.718, "bond_order": 0.83, "charge": -1.05, "hydrogen_bonds_accepted": 0, "angle_from_the_leaving_atom": 110}, {"atoms": "Si6–N9", "group": "NH₃", "length_ang": 1.842, "bond_order": 0.55, "charge": -0.78, "hydrogen_bonds_accepted": 0, "angle_from_the_leaving_atom": 109}, {"atoms": "Si6–O10", "group": "O(P)", "length_ang": 2.566, "bond_order": 0.11, "charge": -1.07, "hydrogen_bonds_accepted": 0, "angle_from_the_leaving_atom": 74}]}, {"point": "intermediate 1", "what": "an adduct", "molecules": "Si₂H₁₆PN₇O₄ + 3 H₂O", "free_energy_at_25_C_kJ_per_mol": {"ωB97M-V": -63.3, "PBE0-D3(BJ)": -72.5, "r²SCAN-D4": -73.8, "LC-ωPBE-D3(BJ)": -73.5, "ωB97M-V in C-PCM": -49.6}, "energy_without_thermal_terms_by_ωB97M-V_kJ_per_mol": -160.2, "centre": "Si6", "centre's_charge": 1.72, "centre's_neighbours": [{"atoms": "Si6–N5", "group": "NH(Si), which leaves", "length_ang": 1.748, "bond_order": 0.73, "charge": -1.18, "hydrogen_bonds_accepted": 0}, {"atoms": "Si6–N7", "group": "NH₂", "length_ang": 1.761, "bond_order": 0.72, "charge": -0.99, "hydrogen_bonds_accepted": 1, "angle_from_the_leaving_atom": 117}, {"atoms": "Si6–N8", "group": "NH₂", "length_ang": 1.746, "bond_order": 0.77, "charge": -1.01, "hydrogen_bonds_accepted": 1, "angle_from_the_leaving_atom": 121}, {"atoms": "Si6–N9", "group": "NH₃", "length_ang": 2.053, "bond_order": 0.39, "charge": -0.77, "hydrogen_bonds_accepted": 0, "angle_from_the_leaving_atom": 87}, {"atoms": "Si6–O10", "group": "O(P)", "length_ang": 1.749, "bond_order": 0.52, "charge": -1.0, "hydrogen_bonds_accepted": 0, "angle_from_the_leaving_atom": 90}]}, {"point": "saddle 2", "what": "Between the two ends of its descents, H31 moves from O10 to N5.", "unstable_mode_per_cm": "1003i", "that_mode_mostly_changes": ["N5–H31", "O10–H31"], "free_energy_at_25_C_kJ_per_mol": {"ωB97M-V": -26.6, "PBE0-D3(BJ)": -46.2, "r²SCAN-D4": -46.8, "LC-ωPBE-D3(BJ)": -47.1, "ωB97M-V in C-PCM": -2.8}, "energy_without_thermal_terms_by_ωB97M-V_kJ_per_mol": -113.2, "centre": "Si6", "centre's_charge": 1.71, "centre's_neighbours": [{"atoms": "Si6–N5", "group": "NH(Si), which leaves", "length_ang": 1.843, "bond_order": 0.57, "charge": -1.07, "hydrogen_bonds_accepted": 1}, {"atoms": "Si6–N7", "group": "NH₃", "length_ang": 2.043, "bond_order": 0.4, "charge": -0.77, "hydrogen_bonds_accepted": 0, "angle_from_the_leaving_atom": 87}, {"atoms": "Si6–N8", "group": "NH₂", "length_ang": 1.73, "bond_order": 0.81, "charge": -1.0, "hydrogen_bonds_accepted": 1, "angle_from_the_leaving_atom": 114}, {"atoms": "Si6–N9", "group": "NH₂", "length_ang": 1.725, "bond_order": 0.81, "charge": -1.02, "hydrogen_bonds_accepted": 1, "angle_from_the_leaving_atom": 114}, {"atoms": "Si6–O13", "group": "O(P)", "length_ang": 1.75, "bond_order": 0.56, "charge": -1.01, "hydrogen_bonds_accepted": 0, "angle_from_the_leaving_atom": 93}], "other_changing_bonds": [{"atoms": "N5–H31", "length_ang": 1.284, "bond_order": 0.42}, {"atoms": "O10–H31", "length_ang": 1.226, "bond_order": 0.41}]}, {"point": "intermediate 2", "what": "an adduct", "molecules": "Si₂H₁₆PN₇O₄ + 3 H₂O", "free_energy_at_25_C_kJ_per_mol": {"ωB97M-V": -52.4, "PBE0-D3(BJ)": -65.8, "r²SCAN-D4": -67.8, "LC-ωPBE-D3(BJ)": -69.1, "ωB97M-V in C-PCM": -27.9}, "energy_without_thermal_terms_by_ωB97M-V_kJ_per_mol": -147.1, "centre": "Si6", "centre's_charge": 1.73, "centre's_neighbours": [{"atoms": "Si6–N5", "group": "NH₂(Si), which leaves", "length_ang": 2.019, "bond_order": 0.41, "charge": -0.94, "hydrogen_bonds_accepted": 0}, {"atoms": "Si6–N7", "group": "NH₂", "length_ang": 1.709, "bond_order": 0.84, "charge": -1.03, "hydrogen_bonds_accepted": 0, "angle_from_the_leaving_atom": 91}, {"atoms": "Si6–N8", "group": "NH₂", "length_ang": 1.744, "bond_order": 0.76, "charge": -1.01, "hydrogen_bonds_accepted": 1, "angle_from_the_leaving_atom": 90}, {"atoms": "Si6–N9", "group": "NH₃", "length_ang": 1.943, "bond_order": 0.47, "charge": -0.77, "hydrogen_bonds_accepted": 0, "angle_from_the_leaving_atom": 177}, {"atoms": "Si6–O13", "group": "O(P)", "length_ang": 1.664, "bond_order": 0.65, "charge": -1.0, "hydrogen_bonds_accepted": 0, "angle_from_the_leaving_atom": 85}]}, {"point": "saddle 3", "what": "Between the two ends of its descents, Si6–N5 breaks.", "unstable_mode_per_cm": "94i", "that_mode_mostly_changes": ["N5–Si6"], "free_energy_at_25_C_kJ_per_mol": {"ωB97M-V": -43.1, "PBE0-D3(BJ)": -50.9, "r²SCAN-D4": -55.8, "LC-ωPBE-D3(BJ)": -52.5, "ωB97M-V in C-PCM": -23.8}, "energy_without_thermal_terms_by_ωB97M-V_kJ_per_mol": -126.5, "centre": "Si6", "centre's_charge": 1.77, "centre's_neighbours": [{"atoms": "Si6–N5", "group": "NH₂(Si), which leaves", "length_ang": 2.667, "bond_order": 0.13, "charge": -1.0, "hydrogen_bonds_accepted": 0}, {"atoms": "Si6–N7", "group": "NH₂", "length_ang": 1.703, "bond_order": 0.85, "charge": -1.04, "hydrogen_bonds_accepted": 0, "angle_from_the_leaving_atom": 82}, {"atoms": "Si6–N8", "group": "NH₂", "length_ang": 1.7, "bond_order": 0.86, "charge": -1.04, "hydrogen_bonds_accepted": 0, "angle_from_the_leaving_atom": 81}, {"atoms": "Si6–N9", "group": "NH₃", "length_ang": 1.86, "bond_order": 0.55, "charge": -0.78, "hydrogen_bonds_accepted": 0, "angle_from_the_leaving_atom": 178}, {"atoms": "Si6–O14", "group": "O(P)", "length_ang": 1.642, "bond_order": 0.7, "charge": -0.99, "hydrogen_bonds_accepted": 0, "angle_from_the_leaving_atom": 81}]}, {"point": "the products' complex", "molecules": "SiH₉PN₃O₅⁻ + SiH₉N₄⁺ + 2 H₂O", "free_energy_at_25_C_kJ_per_mol": {"ωB97M-V": -105.7, "PBE0-D3(BJ)": -122.2, "r²SCAN-D4": -125.4, "LC-ωPBE-D3(BJ)": -121.4, "ωB97M-V in C-PCM": -85.4}, "energy_without_thermal_terms_by_ωB97M-V_kJ_per_mol": -203.8, "centre": "Si6", "centre's_charge": 1.79, "centre's_neighbours": [{"atoms": "Si6–N5", "group": "NH₂(Si), which leaves", "length_ang": 3.982, "bond_order": 0, "charge": -1.04, "hydrogen_bonds_accepted": 1}, {"atoms": "Si6–N7", "group": "NH₂", "length_ang": 1.735, "bond_order": 0.78, "charge": -1.02, "hydrogen_bonds_accepted": 1}, {"atoms": "Si6–N8", "group": "NH₃", "length_ang": 1.97, "bond_order": 0.45, "charge": -0.77, "hydrogen_bonds_accepted": 0}, {"atoms": "Si6–N9", "group": "NH₃", "length_ang": 1.925, "bond_order": 0.47, "charge": -0.78, "hydrogen_bonds_accepted": 0}, {"atoms": "Si6–O14", "group": "O(P)", "length_ang": 1.65, "bond_order": 0.68, "charge": -1.01, "hydrogen_bonds_accepted": 0}, {"atoms": "Si6–O16", "group": "OH", "length_ang": 1.67, "bond_order": 0.72, "charge": -0.91, "hydrogen_bonds_accepted": 0}]}], "ways_into_side_wells": [{"from": "intermediate 2", "to": "an adduct", "point": "saddle 4", "what": "Between the two ends of its descents, H28 moves from O17 to N8 and H39 moves from O10 to O17.", "unstable_mode_per_cm": "956i", "that_mode_mostly_changes": ["N8–H28", "O17–H28"], "free_energy_at_25_C_kJ_per_mol": {"ωB97M-V": -24.8, "PBE0-D3(BJ)": -42.7, "r²SCAN-D4": -49.2, "LC-ωPBE-D3(BJ)": -44.7, "ωB97M-V in C-PCM": 7.1}, "energy_without_thermal_terms_by_ωB97M-V_kJ_per_mol": -111.3, "centre": "Si6", "centre's_charge": 1.74, "centre's_neighbours": [{"atoms": "Si6–N5", "group": "NH₂(Si), which leaves", "length_ang": 1.956, "bond_order": 0.47, "charge": -0.94, "hydrogen_bonds_accepted": 0}, {"atoms": "Si6–N7", "group": "NH₂", "length_ang": 1.714, "bond_order": 0.86, "charge": -1.0, "hydrogen_bonds_accepted": 1, "angle_from_the_leaving_atom": 91}, {"atoms": "Si6–N8", "group": "NH₂", "length_ang": 1.79, "bond_order": 0.66, "charge": -0.92, "hydrogen_bonds_accepted": 1, "angle_from_the_leaving_atom": 93}, {"atoms": "Si6–N9", "group": "NH₃", "length_ang": 1.982, "bond_order": 0.45, "charge": -0.76, "hydrogen_bonds_accepted": 0, "angle_from_the_leaving_atom": 179}, {"atoms": "Si6–O14", "group": "O(P)", "length_ang": 1.656, "bond_order": 0.68, "charge": -0.99, "hydrogen_bonds_accepted": 0, "angle_from_the_leaving_atom": 88}], "other_changing_bonds": [{"atoms": "N8–H28", "length_ang": 1.367, "bond_order": 0.37}, {"atoms": "O10–H39", "length_ang": 1.34, "bond_order": 0.31}, {"atoms": "O17–H28", "length_ang": 1.165, "bond_order": 0.48}, {"atoms": "O17–H39", "length_ang": 1.107, "bond_order": 0.53}]}, {"from": "an adduct", "to": "an adduct", "point": "saddle 5", "what": "Between the two ends of its descents, H31 moves from O16 to O13 and H38 moves from N5 to O16.", "unstable_mode_per_cm": "993i", "that_mode_mostly_changes": ["N5–H38", "O16–H38"], "free_energy_at_25_C_kJ_per_mol": {"ωB97M-V": -29.0, "PBE0-D3(BJ)": -48.8, "r²SCAN-D4": -54.5, "LC-ωPBE-D3(BJ)": -48.0, "ωB97M-V in C-PCM": -8.6}, "energy_without_thermal_terms_by_ωB97M-V_kJ_per_mol": -117.7, "centre": "Si6", "centre's_charge": 1.74, "centre's_neighbours": [{"atoms": "Si6–N5", "group": "NH(Si), which leaves", "length_ang": 1.807, "bond_order": 0.63, "charge": -1.08, "hydrogen_bonds_accepted": 1}, {"atoms": "Si6–N7", "group": "NH₂", "length_ang": 1.702, "bond_order": 0.87, "charge": -1.03, "hydrogen_bonds_accepted": 0, "angle_from_the_leaving_atom": 122}, {"atoms": "Si6–N8", "group": "NH₃", "length_ang": 1.954, "bond_order": 0.47, "charge": -0.77, "hydrogen_bonds_accepted": 0, "angle_from_the_leaving_atom": 90}, {"atoms": "Si6–N9", "group": "NH₃", "length_ang": 1.95, "bond_order": 0.46, "charge": -0.76, "hydrogen_bonds_accepted": 0, "angle_from_the_leaving_atom": 90}, {"atoms": "Si6–O14", "group": "O(P)", "length_ang": 1.656, "bond_order": 0.69, "charge": -1.0, "hydrogen_bonds_accepted": 0, "angle_from_the_leaving_atom": 116}], "other_changing_bonds": [{"atoms": "N5–H38", "length_ang": 1.312, "bond_order": 0.41}, {"atoms": "O13–H31", "length_ang": 1.512, "bond_order": 0.21}, {"atoms": "O16–H31", "length_ang": 1.039, "bond_order": 0.63}, {"atoms": "O16–H38", "length_ang": 1.21, "bond_order": 0.43}]}, {"from": "intermediate 1", "to": "an adduct", "point": "saddle 6", "what": "Between the two ends of its descents, H31 moves from O10 to O16 and H37 moves from O16 to N8.", "unstable_mode_per_cm": "1169i", "that_mode_mostly_changes": ["N8–H37", "O16–H37", "O10–H31", "O16–H31"], "free_energy_at_25_C_kJ_per_mol": {"ωB97M-V": -21.7, "PBE0-D3(BJ)": -44.4, "r²SCAN-D4": -50.8, "LC-ωPBE-D3(BJ)": -40.4, "ωB97M-V in C-PCM": -0.9}, "energy_without_thermal_terms_by_ωB97M-V_kJ_per_mol": -106.2, "centre": "Si6", "centre's_charge": 1.72, "centre's_neighbours": [{"atoms": "Si6–N5", "group": "NH(Si), which leaves", "length_ang": 1.824, "bond_order": 0.61, "charge": -1.17, "hydrogen_bonds_accepted": 1}, {"atoms": "Si6–N7", "group": "NH₂", "length_ang": 1.714, "bond_order": 0.86, "charge": -1.02, "hydrogen_bonds_accepted": 0, "angle_from_the_leaving_atom": 93}, {"atoms": "Si6–N8", "group": "NH₂", "length_ang": 1.81, "bond_order": 0.63, "charge": -0.91, "hydrogen_bonds_accepted": 1, "angle_from_the_leaving_atom": 95}, {"atoms": "Si6–N9", "group": "NH₃", "length_ang": 2.054, "bond_order": 0.39, "charge": -0.77, "hydrogen_bonds_accepted": 0, "angle_from_the_leaving_atom": 179}, {"atoms": "Si6–O14", "group": "O(P)", "length_ang": 1.682, "bond_order": 0.64, "charge": -1.0, "hydrogen_bonds_accepted": 0, "angle_from_the_leaving_atom": 93}], "other_changing_bonds": [{"atoms": "N8–H37", "length_ang": 1.359, "bond_order": 0.38}, {"atoms": "O10–H31", "length_ang": 1.242, "bond_order": 0.39}, {"atoms": "O16–H31", "length_ang": 1.18, "bond_order": 0.45}, {"atoms": "O16–H37", "length_ang": 1.169, "bond_order": 0.47}]}], "net_reaction": {"about": "That bond's reaction with the neutral reagent, between separate molecules in the continuum with no explicit water, each at 1 mol/L but for water, which is pure. The form of N[Si](N)(N)OP(=O)(O)O that is used has NH₃(Si) and O(P) in place of the named form's NH₂(Si) and OH(P), since none was found that is clearly lower by ωB97M-V. Against eight measured equilibria, ωB97M-V's net reactions are 28 kJ/mol (109%) too favourable for the four in which HF replaces a borate's OH, and 6 (47%) off on average for the rest.", "smiles": "N[Si](N)(N)N[Si](N)(N)N + O=P(O)(O)O >> N[Si](N)(N)N + N[Si](N)(N)OP(=O)(O)O", "free_energy_at_25_C_kJ_per_mol": {"ωB97M-V": -78.3, "PBE0-D3(BJ)": -80.1, "r²SCAN-D4": -83.8, "LC-ωPBE-D3(BJ)": -81.9, "CCSD(T)": -77.9, "ωB97M-V in C-PCM": -69.6}, "energy_without_thermal_terms_by_ωB97M-V_kJ_per_mol": -87.5}, "other_saddles_or_held_points": {"about": "These are the structures' own B3LYP-D4 energies, with no thermal terms, above the reactants' complex. None is on the paths above.", "list": [{"between": ["the products' complex", "an adduct"], "is_a_saddle": true, "energy_kJ_per_mol": -38.3, "changing_bonds_ang": ["N–Si 2.88"]}, {"between": ["an adduct", "an adduct"], "is_a_saddle": true, "energy_kJ_per_mol": -12.5, "changing_bonds_ang": ["N–H 3.62"]}, {"between": ["an adduct", "an adduct"], "is_a_saddle": true, "energy_kJ_per_mol": -4.5, "changing_bonds_ang": ["O–H 1.33", "O–H 1.11"]}, {"between": ["an adduct", "an adduct"], "is_a_saddle": true, "energy_kJ_per_mol": 0.2, "changing_bonds_ang": ["Si–O 2.56"]}, {"between": ["the reactants' complex", "a side reaction's product"], "is_a_saddle": true, "energy_kJ_per_mol": 20.7, "changing_bonds_ang": ["Si–O 2.61"]}, {"between": ["intermediate 1", "an adduct"], "is_a_saddle": true, "energy_kJ_per_mol": 25.0, "changing_bonds_ang": ["N–H 1.39", "O–H 1.14"]}, {"between": ["the reactants' complex", "an adduct"], "is_a_saddle": true, "energy_kJ_per_mol": 35.9, "changing_bonds_ang": ["Si–O 2.37"]}]}, "starts_in_the_search": 9248, "series": ["Si(NH₂)₃ bound to N, in which what changes is the group that leaves", "M(NH₂)₃–NHM(NH₂)₃, in which what changes is the element M", "Si(NH₂)₃–NHSi(NH₂)₃ with each etchant"], "structures_ang": {"the separate cluster": ["N 0.665 1.575 -2.107", "Si 1.224 0.614 -0.791", "N 1.332 -0.965 -1.476", "N 2.629 1.459 -0.245", "N 0.266 0.432 0.635", "Si -1.153 -0.499 0.961", "N -1.053 -2.204 1.181", "N -2.139 -0.341 -0.444", "N -1.681 0.076 2.503", "H -0.098 1.233 -2.685", "H 0.601 2.585 -1.997", "H 1.801 -1.103 -2.368", "H 1.472 -1.768 -0.868", "H 3.324 1.746 -0.932", "H 3.092 1.156 0.610", "H 0.599 0.973 1.432", "H -0.593 -2.575 2.010", "H -0.869 -2.800 0.378", "H -3.013 -0.858 -0.514", "H -2.219 0.563 -0.904", "H -1.711 1.079 2.677", "H -2.477 -0.377 2.947"], "the reactants' complex": ["N 0.058 -0.553 1.872", "Si -0.674 1.118 1.696", "N -2.152 0.760 0.910", "N -0.994 1.851 3.180", "N 0.545 1.984 0.859", "Si 1.788 1.610 -0.266", "N 2.918 2.871 -0.305", "N 2.393 0.042 -0.053", "N 0.997 1.631 -1.918", "O -1.049 -0.086 -1.606", "P -0.663 -1.567 -1.650", "O -0.027 -1.989 -2.962", "O -2.044 -2.421 -1.551", "O 0.183 -1.955 -0.422", "O 1.985 -0.364 -3.779", "O -3.123 -1.903 0.954", "O -0.968 -3.755 1.325", "H 1.025 -0.533 2.215", "H 0.070 -1.107 0.954", "H -2.012 0.536 -0.089", "H -2.907 1.437 1.021", "H -1.822 1.627 3.727", "H -0.261 2.270 3.746", "H 0.349 2.990 0.870", "H 3.570 2.963 -1.081", "H 3.327 3.222 0.559", "H 3.383 -0.123 -0.220", "H 1.828 -0.784 -0.276", "H 0.119 1.026 -1.858", "H 1.563 1.166 -2.654", "H 0.727 2.564 -2.248", "H -0.483 -1.119 2.536", "H -2.508 -2.268 -0.690", "H 2.809 -0.793 -3.509", "H 1.264 -0.985 -3.481", "H -2.853 -0.955 1.075", "H -4.083 -1.923 1.077", "H -0.472 -3.226 0.656", "H -1.806 -3.258 1.387"], "saddle 1": ["N -0.431 -0.909 2.038", "Si -0.946 0.765 1.476", "N -2.487 0.646 0.720", "N -1.261 1.648 2.916", "N 0.413 1.542 0.783", "Si 1.501 1.215 -0.499", "N 2.385 -0.256 -0.438", "N 2.731 2.412 -0.557", "N 0.665 1.549 -2.106", "O -0.442 -0.440 -0.760", "P -0.636 -1.909 -1.149", "O 0.197 -2.317 -2.356", "O -2.181 -2.082 -1.644", "O -0.459 -2.810 0.072", "O 1.433 -0.518 -3.827", "O -3.708 -1.877 0.636", "O 2.460 -0.821 2.354", "H 0.569 -0.895 2.329", "H -0.495 -1.677 1.311", "H -2.456 0.550 -0.294", "H -3.152 1.374 0.983", "H -2.119 1.471 3.436", "H -0.500 1.855 3.559", "H 0.667 2.394 1.287", "H 3.318 -0.219 -0.848", "H 1.923 -1.116 -0.723", "H 2.475 3.394 -0.648", "H 3.524 2.325 0.077", "H -0.345 1.394 -2.015", "H 0.988 0.868 -2.841", "H 0.828 2.498 -2.460", "H -0.977 -1.207 2.853", "H -2.809 -2.050 -0.878", "H 1.002 -0.511 -4.694", "H 0.947 -1.219 -3.293", "H -3.345 -0.967 0.813", "H -4.661 -1.751 0.518", "H 2.537 -0.652 1.379", "H 2.848 -1.698 2.489"], "intermediate 1": ["N -0.283 -0.253 -2.310", "Si -0.954 -1.580 -1.210", "N -2.596 -1.316 -0.893", "N -0.815 -2.943 -2.229", "N 0.016 -1.624 0.194", "Si 0.394 -0.338 1.316", "N 1.921 0.508 1.091", "N -0.606 -0.055 2.720", "N 1.417 -1.737 2.418", "O -0.488 0.783 0.305", "P -1.081 2.191 -0.017", "O -2.211 2.529 0.921", "O 0.098 3.242 0.291", "O -1.388 2.204 -1.499", "O -3.355 0.142 1.769", "O 2.048 3.109 -1.541", "O 2.430 0.397 -1.590", "H -0.723 0.676 -2.097", "H 0.741 -0.118 -2.186", "H -2.896 -0.790 -0.070", "H -3.280 -1.279 -1.644", "H -1.301 -3.801 -1.975", "H 0.067 -3.157 -2.691", "H 0.386 -2.554 0.379", "H 1.826 1.523 1.040", "H 2.699 0.295 1.712", "H -0.328 -0.421 3.627", "H -0.925 0.905 2.841", "H 2.171 -2.181 1.884", "H 0.808 -2.495 2.743", "H 1.850 -1.334 3.254", "H -0.453 -0.456 -3.300", "H 0.829 3.209 -0.392", "H -2.518 -0.193 2.162", "H -3.076 1.032 1.447", "H 1.715 3.412 -2.399", "H 2.238 2.145 -1.661", "H 2.345 0.327 -0.586", "H 3.279 -0.006 -1.825"], "saddle 2": ["N -2.534 -0.132 1.271", "Si -1.428 -1.034 0.390", "N -0.089 -1.786 1.387", "N -2.158 -2.369 -0.333", "N -0.507 0.083 -0.614", "Si 1.021 -0.450 -1.495", "N -0.208 -1.087 -2.996", "N 1.636 0.728 -2.602", "N 1.437 -2.104 -1.239", "O 0.592 1.834 0.781", "P 1.923 1.026 1.085", "O 1.680 0.109 2.285", "O 2.056 0.081 -0.186", "O 3.110 1.936 1.192", "O -0.167 0.696 4.220", "O -1.422 2.526 2.448", "O 0.559 3.290 -1.657", "H -3.277 -0.581 1.802", "H -2.335 0.812 1.604", "H -0.454 -2.383 2.139", "H 0.501 -2.374 0.773", "H -1.644 -3.199 -0.619", "H -3.074 -2.310 -0.771", "H -1.157 0.556 -1.253", "H -0.885 -1.788 -2.678", "H 0.317 -1.517 -3.765", "H 1.508 0.632 -3.607", "H 2.561 1.103 -2.400", "H 2.293 -2.306 -0.728", "H 1.242 -2.833 -1.920", "H -0.071 1.043 0.119", "H 0.572 -1.077 1.827", "H -0.756 -0.328 -3.413", "H 0.532 0.489 3.553", "H -0.709 1.371 3.761", "H -0.635 2.386 1.863", "H -1.465 3.480 2.607", "H 0.569 3.008 -0.719", "H 0.865 2.473 -2.113"], "intermediate 2": ["N -2.235 -0.604 1.271", "Si -2.256 -0.065 -0.460", "N -3.702 0.679 -0.907", "N -2.029 -1.445 -1.390", "N -1.022 1.237 -0.452", "Si 0.895 0.658 -0.715", "N 0.678 0.641 -2.411", "N 1.435 2.049 0.189", "N 2.729 0.040 -0.890", "O 2.120 -1.341 1.954", "P 0.990 -1.906 1.101", "O -0.256 -2.279 1.906", "O 0.463 -0.685 0.166", "O 1.438 -3.023 0.166", "O 1.452 1.116 2.867", "O -1.204 1.652 2.595", "O 2.542 -2.578 -2.179", "H -3.135 -1.013 1.545", "H -2.041 0.195 1.915", "H -4.552 0.144 -1.073", "H -3.902 1.655 -0.700", "H -2.339 -1.467 -2.359", "H -1.253 -2.080 -1.223", "H -1.265 1.968 -1.130", "H -0.187 0.874 -2.885", "H 1.393 0.330 -3.062", "H 0.824 2.862 0.246", "H 2.385 2.376 0.021", "H 3.350 0.713 -1.349", "H 2.777 -0.842 -1.435", "H 1.689 0.171 2.659", "H -1.471 -1.328 1.500", "H -1.561 2.116 3.366", "H 3.132 -0.166 0.031", "H -0.264 1.422 2.821", "H 1.828 -2.529 -2.831", "H -1.059 1.703 0.468", "H 1.525 1.538 1.972", "H 2.088 -2.788 -1.309"], "saddle 3": ["N 1.439 -2.768 -1.024", "Si 1.472 -1.377 -2.222", "N 2.348 -1.743 -3.620", "N -0.149 -1.163 -2.638", "N 2.256 -0.154 -1.281", "Si 0.655 1.171 0.392", "N 0.145 1.897 -1.062", "N 2.153 1.525 1.113", "N -0.444 2.141 1.537", "O -0.727 -2.663 0.519", "P -1.202 -1.247 0.815", "O -1.738 -1.083 2.234", "O -2.132 -0.688 -0.255", "O 0.167 -0.357 0.743", "O -0.531 0.566 3.942", "O -3.889 0.529 2.716", "O -3.039 1.739 0.296", "H 0.578 -2.732 -0.372", "H 1.386 -3.668 -1.514", "H 1.991 -2.361 -4.346", "H 3.359 -1.648 -3.661", "H -0.881 -0.996 -1.943", "H -0.390 -0.768 -3.544", "H 2.986 -0.497 -0.652", "H 0.446 1.547 -1.965", "H -0.820 2.218 -1.118", "H 3.040 1.247 0.707", "H 2.252 2.394 1.634", "H -1.427 2.139 1.194", "H -0.449 1.721 2.491", "H -0.941 -0.126 3.351", "H -0.166 3.123 1.629", "H 2.273 -2.816 -0.425", "H -3.310 2.217 -0.501", "H 0.348 0.223 4.161", "H -3.130 -0.090 2.566", "H -3.835 1.113 1.935", "H 2.660 0.611 -1.825", "H -2.750 0.827 -0.004"], "the products' complex": ["N 0.655 4.017 -0.193", "Si 1.233 2.603 -0.915", "N 1.608 1.254 0.257", "N 2.776 2.922 -1.559", "N -0.065 1.920 -1.797", "Si -1.542 -0.752 0.759", "N -0.765 0.411 1.785", "N -2.356 0.733 -0.247", "N -0.758 -2.213 1.739", "O 0.344 -3.170 -1.729", "P 0.437 -1.660 -1.550", "O 1.685 -1.245 -0.749", "O 0.305 -0.869 -2.839", "O -0.844 -1.237 -0.655", "O -1.038 -4.583 0.031", "O -3.032 -1.430 1.087", "O 2.181 -2.019 1.732", "H 1.268 4.695 0.253", "H -0.318 4.136 0.075", "H 1.754 0.308 -0.215", "H 2.433 1.446 0.834", "H 3.411 2.159 -1.789", "H 0.806 1.063 0.902", "H 0.074 0.999 -2.241", "H -0.363 0.107 2.670", "H -1.184 1.332 1.907", "H -1.607 1.280 -0.720", "H -2.964 0.390 -0.997", "H -0.938 -3.107 1.248", "H -1.146 -2.303 2.682", "H 2.034 -1.744 0.781", "H 0.270 -2.137 1.839", "H 2.910 3.706 -2.195", "H -0.536 -4.062 -0.664", "H -3.825 -0.992 0.750", "H -2.916 1.384 0.311", "H -1.937 -4.668 -0.319", "H 2.492 -1.216 2.177", "H -0.544 2.542 -2.448"], "saddle 4": ["N -0.435 1.503 -2.015", "Si -1.190 -0.034 -2.011", "N -1.615 -0.362 -3.625", "N -2.571 -0.320 -1.055", "N 0.013 -1.267 -1.377", "Si 0.954 -0.982 0.314", "N 0.901 -2.657 0.673", "N 2.294 -0.096 -0.476", "N 1.880 -0.686 2.041", "O 0.258 2.166 2.010", "P -0.748 0.996 1.985", "O -2.151 1.429 1.624", "O -0.655 0.129 3.230", "O -0.253 0.070 0.737", "O -2.343 3.168 -0.472", "O -1.344 -2.488 2.774", "O 1.977 2.299 0.274", "H 0.232 1.789 -1.305", "H -0.202 1.926 -2.912", "H -0.993 -0.133 -4.396", "H -2.221 -1.145 -3.858", "H -2.521 -0.074 -0.067", "H 2.317 -0.112 -1.498", "H -0.533 -2.131 -1.278", "H 0.636 -3.354 -0.019", "H 1.496 -3.075 1.383", "H 3.225 -0.382 -0.162", "H 2.178 1.212 -0.094", "H 2.657 -1.330 2.219", "H 1.204 -0.780 2.812", "H -1.150 -1.541 2.987", "H 2.262 0.261 2.136", "H -3.460 -0.005 -1.442", "H -1.769 2.702 -1.117", "H -0.716 -2.688 2.053", "H 2.795 2.652 0.659", "H -2.303 2.572 0.319", "H 0.688 -1.491 -2.119", "H 1.207 2.262 1.068"], "saddle 5": ["N -2.204 -2.600 -0.602", "Si -2.347 -1.175 0.314", "N -3.805 -0.427 -0.171", "N -2.016 -1.661 1.926", "N -1.133 0.100 -0.060", "Si 0.417 0.437 0.805", "N 0.488 0.549 2.502", "N 0.094 2.360 0.669", "N 0.807 -1.472 0.875", "O 3.051 0.042 -2.200", "P 2.352 1.216 -1.524", "O 3.287 2.348 -1.129", "O 1.124 1.704 -2.309", "O 1.767 0.600 -0.140", "O 2.701 3.587 1.156", "O -0.511 -0.226 -2.480", "O 1.407 -2.050 -2.056", "H -1.538 -3.329 -0.361", "H -2.452 -2.627 -1.588", "H -4.007 0.541 0.074", "H -4.662 -0.976 -0.190", "H -1.852 -0.956 2.643", "H -0.716 2.704 1.193", "H -1.655 0.974 -0.180", "H 0.360 1.414 3.019", "H 0.666 -0.238 3.117", "H 0.931 2.879 0.997", "H -0.035 2.641 -0.310", "H 0.904 -1.870 -0.071", "H 1.704 -1.636 1.340", "H 0.138 0.582 -2.545", "H 0.088 -2.002 1.386", "H -2.545 -2.441 2.314", "H 3.179 3.126 1.861", "H 0.093 -1.019 -2.476", "H 1.675 -2.773 -2.642", "H 2.973 3.123 0.312", "H -0.835 -0.114 -1.319", "H 2.108 -1.336 -2.148"], "saddle 6": ["N -1.592 -0.630 -1.449", "Si -2.109 -0.174 0.257", "N -2.757 1.376 -0.048", "N -3.371 -1.155 0.819", "N -0.734 -0.436 1.229", "Si 0.974 0.202 1.188", "N 1.464 -0.725 2.545", "N 0.506 1.947 1.308", "N 2.914 0.875 1.135", "O 0.445 1.079 -2.358", "P 1.691 0.270 -1.846", "O 2.889 1.174 -1.679", "O 1.893 -0.963 -2.700", "O 1.219 -0.269 -0.407", "O -0.264 -3.287 0.703", "O -0.056 2.968 -0.935", "O 0.176 -2.893 -2.035", "H -2.407 -0.674 -2.071", "H -1.101 -1.541 -1.533", "H -3.298 1.827 0.687", "H -2.191 2.068 -0.538", "H -3.204 -2.067 1.236", "H -4.323 -1.058 0.475", "H -1.045 -0.528 2.201", "H 2.381 -0.699 2.976", "H 0.842 -1.380 3.008", "H -0.360 2.068 1.837", "H 1.198 2.566 1.734", "H 3.567 0.088 1.178", "H 3.182 1.518 1.885", "H 0.195 2.087 -1.678", "H 3.090 1.327 0.223", "H -0.934 0.071 -1.868", "H -0.405 -2.340 0.934", "H -0.076 -3.257 -0.259", "H 0.553 3.700 -1.117", "H 0.223 2.523 0.109", "H 0.853 -2.220 -2.336", "H -0.029 -3.439 -2.808"]}, "run_times": ["search by a learned potential (OrbMol-v2) plus a model of solvation (39 atoms): 1,071 s on 32 vCPUs (AMD EPYC).", "convergence of saddles, with the descents to their ends, by B3LYP-D4 in C-PCM water, in PySCF, 13 runs (39 atoms): 434 to 2,749 s each on 16 vCPUs (AMD EPYC, Intel Xeon).", "relaxation of the lowest candidates by B3LYP-D4 in C-PCM water, in PySCF, 5 runs (39 atoms): 550 to 1,290 s each on 16 vCPUs (AMD EPYC, Intel Xeon).", "vibrations by B3LYP-D4 in C-PCM water, in PySCF, 20 runs (39 atoms): 864 to 1,696 s each on 32 vCPUs (AMD EPYC, Intel Xeon).", "def2-TZVPD single points in PySCF, in four functionals in SMD water, and in ωB97M-V also in C-PCM and a vacuum, 14 runs (39 atoms): 635 to 1,086 s each on 16 vCPUs (AMD EPYC, Intel Xeon).", "search by a learned potential (OrbMol-v2) plus a model of solvation, 7 runs (13 to 22 atoms): 94 to 428 s each on 16 vCPUs (AMD EPYC, Intel Xeon).", "relaxation of the lowest candidates by B3LYP-D4 in C-PCM water, in PySCF, 2 runs (17 to 22 atoms): 192 to 317 s each on 8 vCPUs (AMD EPYC, Intel Xeon).", "vibrations by B3LYP-D4 in C-PCM water, in PySCF, 4 runs (17 to 22 atoms): 212 to 383 s each on 16 vCPUs (AMD EPYC).", "relaxation of the lowest candidates by B3LYP-D4 in C-PCM water, in PySCF, 4 runs (8 to 17 atoms): 66 to 276 s each on 4 vCPUs (AMD EPYC, Intel Xeon).", "def2-TZVPD single points in PySCF, in four functionals in SMD water, and in ωB97M-V also in C-PCM and a vacuum, 6 runs (8 to 22 atoms): 142 to 472 s each on 4 vCPUs (AMD EPYC, Intel Xeon).", "search by a learned potential (OrbMol-v2) plus a model of solvation (8 atoms): 161 s on 4 vCPUs (AMD EPYC).", "vibrations by B3LYP-D4 in C-PCM water, in PySCF, 2 runs (8 to 13 atoms): 79 to 189 s each on 4 vCPUs (AMD EPYC)."]}